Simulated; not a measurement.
{"formula": "ScHf3Cu2", "space_group": "P4mm", "property": "Bader charges", "method": {"name": "r²SCAN, with Bader's analysis of the density", "program": "our DFT code", "known_error": "In our tests on over 100 crystals, our DFT code's and VASP's mean charges of an element differed by 0.01 e in the median, and by about 0.3 e at most, in perchlorates, where our DFT code's match a calculation with all the electrons."}, "notes": ["Sites are numbered by element in the order of the structure's list, and are given only where an element's atoms differ by 0.05 e or more.", "A Bader charge is not an oxidation state: in a salt it's usually smaller, and in an alloy it also counts how the atoms share the space.", "Our own script averages the atoms' charges, and gives any maximum of the density on a bond between two like atoms of a non-metal or metalloid to those atoms.", "Electrons between the atoms, as in an electride, count as an atom's unless the density has a maximum there.", "The values leave out spin–orbit coupling."], "caution": "The crystal's structure or ground state is in some doubt; see the notes after the results.", "values": {"mean_charges_e": {"Sc": 1.27, "Hf": 0.5, "Cu": -1.25}, "charges_of_unlike_sites_e": {"Hf1": 0.73, "Hf2": 0.73, "Hf3": 0.03, "Cu1": -1.22, "Cu2": -1.29}, "mean_basin_volumes_Å3": {"Sc": 12.8, "Hf": 19.6, "Cu": 19.7}, "electrons_outside_the_atoms_per_formula_unit": 0.25}, "structure": {"cell": {"a": 3.155, "c": 11.265}, "sites": [["Sc", "1a", 0, 0, 0], ["Hf", "1a", 0, 0, 0.3104], ["Hf", "1b", 0.5, 0.5, 0.495], ["Hf", "1b", 0.5, 0.5, 0.8021], ["Cu", "1a", 0, 0, 0.6493], ["Cu", "1b", 0.5, 0.5, 0.1593]], "relaxed_in": "r²SCAN", "starting_structure": "a calculated one from the Open Quantum Materials Database"}, "ground_state": {"method": "r²SCAN", "program": "our DFT code", "energy_above_hull_meV_per_atom": 54, "magnetic_order": "ferromagnetic", "kind_of_order_is_decided_in_this_method": false}, "notes_on_the_results": {"notes": ["The density has maxima away from the nuclei, whose 0.25 electrons per formula unit belong to no atom.", "The remaining notes are on the crystal's structure and ground state.", "The magnetic order is undecided, since the lowest states are too close to rank with confidence. DFT often gives a metal weak moments that the real one lacks, so this one's may not be real."]}, "run_times": {"this_property": ["Our DFT code, r²SCAN single point with Bader charges (6 atoms, 726 k-points, spin-polarised): 2.0 min on 4 vCPUs (AMD EPYC)."]}}